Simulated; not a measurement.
{"formula": "NaPuCl5", "space_group": "C2/c", "property": "magnetic ground state among collinear orders", "method": {"name": "r²SCAN+U (U = 1 eV on Pu)", "program": "dft", "known_error": "Our tests don't give its error for the magnetic order of a compound of Np or Pu, and it can choose the wrong order, or give one to a crystal that really has none."}, "notes": ["The moments are spins alone, and a site's is that within a sphere whose radius is about 0.4 of its atom's shortest bond.", "A label such as Cl2 counts that element's sites, in the structure's order.", "The values with spin–orbit coupling rest on a further run, with no atom moved and the spins started along c. All the others leave it out. A small change in an actinide's spin doesn't show that the coupling matters little.", "The moments on plutonium are the spins alone, without the orbital moment, which opposes the spin and is usually as large or larger. The real moments on plutonium, and their order, may be quite different, or they may vanish."], "caution": "Some of these results are doubtful; see the notes after them.", "structure": {"cell": {"a": 8.709, "b": 11.226, "c": 8.141, "beta": 94.05}, "sites": [["Na", "4a", 0, 0, 0], ["Pu", "4e", 0, 0.4175, 0.25], ["Cl", "4e", 0, 0.1845, 0.25], ["Cl", "8f", 0.0524, 0.374, 0.5713], ["Cl", "8f", 0.2028, 0.0936, 0.7722]], "relaxed_in": "r²SCAN+U (U = 1 eV on Pu)", "starting_structure": "a calculated one from the Alexandria database"}, "values": {"magnetic_order": "ferromagnetic", "kind_of_order_is_decided_in_this_method": false, "net_moment_μB_per_formula_unit": 4.0, "magnetisation_T": 0.23, "site_moments_μB": {"Pu": 3.89, "Cl2": -0.04}, "with_spin_orbit": {"sizes_of_spin_moments_μB": {"Pu": 3.7}, "net_spin_moment_μB_per_formula_unit": 3.85}, "without_it_on_the_same_k_points": {"sizes_of_spin_moments_μB": {"Pu": 3.89}, "net_spin_moment_μB_per_formula_unit": 4.0}, "list_of_orders": [{"order": "parallel spins", "energy_meV_per_magnetic_atom": 0}, {"order": "spins opposed in none of the Pu–Pu pairs at 4.47 Å and half at 6.87 Å", "energy_meV_per_magnetic_atom": 0.1}, {"order": "spins opposed in none of the Pu–Pu pairs at 4.47 Å and all at 6.87 Å", "energy_meV_per_magnetic_atom": 0.2}, {"order": "spins opposed in 1/4 of the Pu–Pu pairs at 4.47 Å and half at 6.87 Å", "energy_meV_per_magnetic_atom": 1.0}, {"order": "spins opposed in all of the Pu–Pu pairs at 4.47 Å and half at 6.87 Å", "energy_meV_per_magnetic_atom": 3.4}]}, "ground_state": {"method": "r²SCAN+U", "program": "dft", "energy_above_hull_meV_per_atom": 15}, "notes_on_the_results": {"notes": ["By their coarse meshes of k-points, the list's energies can be several meV off.", "The magnetic order is undecided, since the lowest states are too close to rank with confidence. One of them has opposed spins and no net moment, and the values are for another.", "This is the lowest state found from 11 collinear starts. The list's distances and energies, per Pu, are from rougher runs with fewer k-points, on the structure relaxed from parallel spins. With the full k-points, and relaxed only where that promised a gain, the best other state lies 0.1 meV per Pu higher. The gap depends on the order: in r²SCAN+U and on the same k-points, another state, with opposed spins and no net moment, has a gap that is 0.05 eV wider. In the rougher runs, an opposed order at +2.0 meV per Pu has a gap in r²SCAN+U that is 0.21 eV wider than parallel spins'. The list leaves out further states, from +1.9 up.", "The electrons with a U may settle in several states, and this is the lowest that a search found in this cell."]}}